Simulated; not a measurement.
{"formula": "Ag3AuSeS", "space_group": "I2_13", "property": "point defect", "of": {"defect": "Sr on Ag's site", "site": ["Ag", "12b", 0.8633, 0, 0.25]}, "method": {"name": "r²SCAN supercell at one k-point, searched from several starting structures in PBEsol, corrected for its size, and set against HSE06's band edges", "program": "VASP 6.6.1, with our DFT code for the band edges and the permittivity, and pydefect 0.10.1 for the correction"}, "notes": ["Only the nearest neighbours are listed, so longer bonds may be left out.", "The remaining notes are on the crystal's structure and ground state.", "r²SCAN puts Cu's and Ag's filled d levels too high, so such a compound's gap is typically 0.6 to 1.1 eV too narrow, and can close."], "caution": "Some of these results are doubtful; see the notes after them.", "values": {"host_band_gap_eV": 1.0, "stable_charges": [1, 0], "transition_levels": [{"charges": "+1/0", "above_valence_band_eV": 1.0, "below_conduction_band_eV": 0.01, "kind": "shallow donor"}], "formation_energy_with_fermi_level_at_valence_band_top_eV": {"+1": 0.41, "0": 1.41}, "formation_energy_with_fermi_level_in_mid_gap_eV": 0.92, "growth_for_these_energies": {"favours_the_defect": "most", "chemical_potentials_from_elements_at_0_K_eV": {"Sr": -4.64, "Ag": -0.04}, "in_equilibrium_with": ["solid Ag₂S from the Materials Project", "solid AgAuS from our own calculations", "solid AgAu (structure by analogy)", "solid SrS from the Materials Project"]}}, "structure": {"cell": {"a": 9.905}, "sites": [["Ag", "12b", 0.3694, 0, 0.25], ["Ag", "12b", 0.8633, 0, 0.25], ["Au", "8a", 0.1245, 0.1245, 0.1245], ["Se", "8a", 0.4808, 0.4808, 0.4808], ["S", "8a", 0.2622, 0.2622, 0.2622]], "relaxed_in": "r²SCAN", "starting_structure": "a calculated one from the Materials Project"}, "ground_state": {"method": "r²SCAN", "program": "our DFT code", "energy_above_hull_meV_per_atom": 5, "magnetic_order": "none"}, "notes_on_the_results": {"notes": ["Charges from +1 to −1 were calculated, in a supercell of 48 atoms whose images lie 9.9 Å apart. There, at one mean-value k-point, away from Γ, VASP relaxed eleven defect structures with PBEsol, and then, with r²SCAN, the best at each charge that the defect held. A relaxation stops, often at its first step in the second functional, once it is predicted to gain under 4 meV more in the first or 8 meV in the second, and that gain is counted. One that runs out of steps may have up to 50 meV left. The size correction (after Kumagai and Oba) uses a static permittivity of 21, from our DFT code's perturbation theory with r²SCAN. That functional gives this crystal a direct gap of only 0.49 eV, so the permittivity is a rough one, from a coarse k-mesh that avoids the points of high symmetry. Of two sites it is on the one that is lowest at a charge of +1, by 0.26 eV in PBEsol. Its other charges were started only there, and on another site its levels may differ.", "Aligned by the mean electrostatic potential, HSE06's valence-band top lies 0.42 eV below r²SCAN's, and its conduction-band bottom 0.12 eV above r²SCAN's, whose gap is 0.46 eV with the supercell's settings. These values leave out spin–orbit coupling, which widens the ground state's gap by 0.02 eV. Unless it is said below, a deep level stays put while those edges move, so its depth changes by that edge's shift.", "The level (+1/0) is shallow: no deeper state of its electron was found by a search that began in PBEsol, and a hydrogen-like model with a calculated band mass of 0.22 free-electron masses binds it by under 0.01 eV.", "At a charge of +1, it has 2 S at 2.80 to 2.84 Å, 4 Se at 3.08 to 3.50 Å and 2 Ag at 3.18 Å, where Ag had 2 S at 2.67 Å, 2 Se at 2.92 Å, 4 Ag at 3.01 to 3.06 Å and 2 Au at 3.12 Å (of which 2 Ag are now 3.49 Å away and 2 Au are now 3.55 Å away), and lies 0.6 Å off the site.", "These energies put the crystal 5 meV per atom above its competing phases of other formulas, which is within the functional's error, so it is taken as level with them, which narrows the chemical potentials' range or fixes them.", "At a charge of −1 the extra electrons spread widely from each of the search's usual starting structures that settled in PBEsol, whose conduction band lies too low. So four distorted starting structures were relaxed again at a k-point where that band lies 0.83 eV higher. None gave a settled structure with those electrons localised in the gap. A DX centre isn't ruled out."], "on_the_method": {"known_error": "Twenty donors' levels were 0.15 eV from measured ones on average, but the seven deeper than 0.1 eV were 0.4 off and the worst 1.4; formation energies were 0.5 eV off for Schottky and Frenkel pairs, nearly all in halides, and a like calculation of neutral oxygen vacancies was 0.8 eV off."}}, "run_times": {"this_property": ["Our DFT code, HSE06 single point with band energies (24 atoms, 32 k-points, bands at 1 k-point): 2.5 min on 32 vCPUs (Intel Xeon).", "Our DFT code, r²SCAN single point with band energies (24 atoms, 32 k-points, bands at 4 k-points): 40 s on 4 vCPUs (Intel Xeon).", "Our DFT code, r²SCAN DFPT permittivity and Born charges with their ground state (24 atoms, 3×3×3 k-mesh): 20 min on 16 vCPUs (Intel Xeon).", "Our DFT code, r²SCAN DFPT Γ-point phonons with their ground state (24 atoms, 3×3×3 k-mesh): 68 min on 16 vCPUs (AMD EPYC).", "pydefect, finite-size charge corrections, 10 runs: 2 to 3 s each on 4 vCPUs (AMD EPYC), summing to 21 s.", "Its runs, timed or not, include those on the perfect crystal, and any on an element, but not those behind its hull of competing phases."]}}